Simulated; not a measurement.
{"formula": "Sc6SnSi2Se3", "space_group": "C2/m", "property": "plasma frequency and Fermi velocity", "method": {"name": "r²SCAN", "program": "The DFT code and BoltzTraP2 26.3.1", "known_error": "In our tests on 28 metals, its plasma frequencies missed the measured ones by 13% in the median and were mostly too high, most of all in the magnets Fe and FeSn, at 1.7 and 2.6 times the measured."}, "notes": ["BoltzTraP2 interpolated the bands from 262 irreducible k-points. The sums over the Fermi surface are at 300 K, without spin–orbit coupling. The plasma frequency is Drude's, unscreened. All electrons are taken to have one mean free path λ, which isn't calculated. Correlations that make electrons heavier are left out."], "values": {"plasma_frequency_eV": 2.38, "rms_fermi_velocity_1e5_m_per_s": 4.52, "resistivity_times_mean_free_path_1e-16_ohm_m2": 43.6, "lowest_plasma_frequency_eV": 2.04, "highest_plasma_frequency_eV": 2.72, "resistivity_times_mean_free_path_along_best_axis_1e-16_ohm_m2": 37.4, "resistivity_times_mean_free_path_along_worst_axis_1e-16_ohm_m2": 54.6}, "structure": {"cell": {"a": 17.241, "b": 3.877, "c": 7.964, "beta": 104.59}, "sites": [["Sc", "4i", 0.171, 0, 0.0981], ["Sc", "4i", 0.1722, 0, 0.5742], ["Sc", "4i", 0.4959, 0, 0.7378], ["Sn", "2a", 0, 0, 0], ["Si", "4i", 0.3335, 0, 0.6665], ["Se", "2c", 0, 0, 0.5], ["Se", "4i", 0.3342, 0, 0.1687]], "relaxed_in": "r²SCAN", "starting_structure": "a calculated one from the Alexandria database"}, "ground_state": {"method": "r²SCAN", "program": "dft", "energy_above_hull_meV_per_atom": 70, "magnetic_order": "none"}, "notes_on_the_results": {"notes": ["The plasma frequency is 2.72 eV at 17° from the normal to the bc plane, 2.34 along b and 2.04 at 17° from c, with a root mean square of 2.38. On their own k-mesh, these sums have 0.23 states per eV and atom at the Fermi level.", "The resistivity times λ is 37.4 × 10⁻¹⁶ Ω m² at 8° from [101], 42.0 along b and 54.6 at 20° from c, with a harmonic mean of 43.6."]}, "run_times": {"this_property": ["r²SCAN single point with band energies, 3 runs (12 atoms, 200 k-points): from 8 s (bands at 86 k-points) to 20 s (bands at 262 k-points) on 16 vCPUs, summing to 46 s.", "BoltzTraP2, band interpolation and Boltzmann transport, 2 runs (12 atoms, 7 bands): 3 s (86 irreducible k-points) and 4 s (262 irreducible k-points) on 4 vCPUs (Intel Xeon).", "Together these used 13 vCPU-minutes."]}}